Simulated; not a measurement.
{"formula": "Sc5HfN5", "space_group": "C2/m", "property": "orbital make-up of the electronic states", "method": {"name": "r²SCAN, with Löwdin's projections of the states", "program": "our DFT code", "known_error": "In our tests on 61 crystals, our DFT code and VASP agreed within 0.05 eV on a centre and 1 point on a share nine times in ten, but another choice of orbitals often changes a share by 10 to 60% of itself, and typically moves a centre by 0.1 eV, or by 0.3 for an early metal's d and 0.7 for a metal's p."}, "notes": ["Our DFT code projects the states on free atoms' orbitals, made orthogonal by Löwdin's method, and our own script averages over energy, so counts and shares are approximate.", "A shell's centre is the mean energy of the middle 80% of its filled states, over all its element's atoms, and its marks are the means around their 10% and 90% points. Its count includes its share of the bonds, so a formally empty shell has one too.", "What a shell has below the lowest energy that is counted, as in the 2s bands of N, O and F, is left out, so its count can be short.", "Energies are from the Fermi level, and states are counted down to −12 eV. A shell may have gaps between its marks, so its centre is a mean and needn't be a level. Weight in a distant band can pull a mark far out, and the centre too.", "Densities of states are of both spins, and are converged to about 5%, except beside narrow peaks and in dips. Those at the Fermi level are averaged over about 0.1 eV, so beside a steep edge they take in its tail.", "The rest of the states lies in shells that aren't named, such as most elements' outer s, or in no orbital, as between the atoms. Most metals' empty p shells aren't projected on, so their neighbours' counts and shares take in part of that weight.", "The d shell of Sc is wide enough to take in part of the neighbours' states, so its weight in the filled states and at the Fermi level can be too high.", "These states are calculated without spin–orbit coupling, which would split Hf 5d."], "structure": {"cell": {"a": 10.115, "b": 4.501, "c": 6.381, "beta": 108.59}, "sites": [["Sc", "2a", 0, 0, 0], ["Sc", "4i", 0.3229, 0, 0.1695], ["Sc", "4i", 0.3295, 0, 0.657], ["Hf", "2c", 0, 0, 0.5], ["N", "2d", 0, 0.5, 0.5], ["N", "4i", 0.1642, 0, 0.3331], ["N", "4i", 0.1649, 0, 0.8318]], "relaxed_in": "r²SCAN", "starting_structure": "a calculated one from the Alexandria database"}, "values": {"filled_shells": {"Sc 3d": {"electrons_per_atom": 1.6, "centre_eV": -3.26, "lower_mark_eV": -5.6, "upper_mark_eV": -0.4}, "Hf 5d": {"electrons_per_atom": 2.2, "centre_eV": -4.46, "lower_mark_eV": -6.0, "upper_mark_eV": -1.0}, "N 2p": {"electrons_per_atom": 4.2, "centre_eV": -4.38, "lower_mark_eV": -5.8, "upper_mark_eV": -3.2}}, "states_at_the_fermi_level_per_eV_per_atom": 0.28, "mean_states_per_eV_per_atom_in_ranges_from_the_fermi_level": {"−1.5 to 0 eV": 0.22, "−0.3 to 0 eV": 0.25, "0 to 0.3 eV": 0.31, "0 to 1.5 eV": 0.38}, "shares_at_the_fermi_level_percent": {"Sc 3d": 77, "Hf 5d": 11, "N 2p": 8, "the rest": 4}, "states_at_the_fermi_level_per_eV_per_atom_of_its_element": {"Sc 3d": 0.47, "Hf 5d": 0.35, "N 2p": 0.05}}, "ground_state": {"method": "r²SCAN", "program": "our DFT code", "energy_above_hull_meV_per_atom": 28, "magnetic_order": "none"}, "notes_on_the_results": {"notes": ["Within 1.5 eV of the Fermi level the density of states, per eV and atom and averaged over about 0.1 eV, is highest (0.49) at +1.35 eV. Within 1.5 eV of the Fermi level it is lowest (0.13) at −0.65 eV."]}, "run_times": {"this_property": ["Our DFT code, r²SCAN single point with density of states (11 atoms, 486 k-points, 2,816-point k-mesh for the density of states): 24 s on 16 vCPUs (AMD EPYC)."]}}